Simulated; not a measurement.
{"formula": "Zn3FeInO6", "space_group": "R3m", "property": "dielectric response", "method": {"name": "r²SCAN+U (U = 2.5 eV on Fe) finite displacements for the vibrations and the Born charges, by forces and Berry phases, and HSE06 perturbation theory for the electronic permittivity, at 0 K, in its magnetic order and averaged over that order's domains", "program": "dft", "known_error": "In our tests of this method on magnetic insulators in which HSE06 gave a value, most of them with a U, the electronic permittivity was typically 5% from the measured one (12 crystals, whose mean errors reached 10%), and the static one typically 7% (15, many measured at room temperature, whose mean errors reached 21%)."}, "notes": ["Perturbation theory here doesn't take r²SCAN with spin, so the electronic permittivity is HSE06's, on the same structure.", "The indices and the reflectance, at normal incidence, hold well below the gap and above the vibrations, and the polarisability is by Clausius and Mossotti's relation. A single permittivity is a mean over directions, and the single index and the reflectance follow from the mean electronic permittivity. The principal indices are listed lowest first, and the birefringence is their spread.", "Tensors have x along a and y in the plane of a and b, and a Born tensor is that of the atom at its site's listed position, with a row for each direction of the field. An element's sites are numbered in the structure's order.", "The listed frequencies are harmonic, at Γ and transverse, with each degenerate set given once. Stability away from Γ wasn't calculated.", "The static permittivity is for a cell that keeps its shape, so it leaves out any part from a piezoelectric strain.", "The remaining notes are on the crystal's structure and ground state.", "In our tests on oxides, the gap in r²SCAN with a U missed measured ones by 0.5 eV on average, and was about as often too wide as too narrow.", "r²SCAN+U can choose the wrong magnetic order, or give one to a crystal that really has none."], "caution": "The crystal's structure or ground state is in some doubt; see the notes after the results.", "values": {"static_permittivity": 10.6, "electronic_permittivity": 4.1, "ionic_permittivity": 6.52, "refractive_index": 2.02, "principal_refractive_indices": [2.024, 2.024, 2.025], "birefringence": 0.001, "reflectance_below_the_gap": 0.115, "electronic_polarisability_Å3_per_formula_unit": 15.9, "static_permittivity_tensor": [[9.88, 0, 0], [0, 9.88, 0], [0, 0, 12.1]], "electronic_permittivity_tensor": [[4.1, 0, 0], [0, 4.1, 0], [0, 0, 4.1]], "born_charges_e": [{"site": "Zn1", "mean": 2.19, "tensor": [[2.04, 0, 0], [0, 2.04, 0], [0, 0, 2.47]]}, {"site": "Zn2", "mean": 2.15, "tensor": [[2.04, 0, 0], [0, 2.04, 0], [0, 0, 2.36]]}, {"site": "Zn3", "mean": 2.23, "tensor": [[2.11, 0, 0], [0, 2.11, 0], [0, 0, 2.45]]}, {"site": "Fe", "mean": 3.19, "tensor": [[3.12, 0, 0], [0, 3.12, 0], [0, 0, 3.31]]}, {"site": "In", "mean": 3.24, "tensor": [[3.48, 0, 0], [0, 3.48, 0], [0, 0, 2.75]]}, {"site": "O1", "mean": -2.14, "tensor": [[-2.58, 0, 0], [0, -2.58, 0], [0, 0, -1.26]]}, {"site": "O2", "mean": -2.17, "tensor": [[-2.1, 0, 0], [0, -2.1, 0], [0, 0, -2.32]]}, {"site": "O3", "mean": -2.14, "tensor": [[-2.01, 0, 0], [0, -2.01, 0], [0, 0, -2.41]]}, {"site": "O4", "mean": -2.15, "tensor": [[-2.01, 0, 0], [0, -2.01, 0], [0, 0, -2.41]]}, {"site": "O5", "mean": -2.19, "tensor": [[-2.06, 0, 0], [0, -2.06, 0], [0, 0, -2.47]]}, {"site": "O6", "mean": -2.19, "tensor": [[-2.04, 0, 0], [0, -2.04, 0], [0, 0, -2.48]]}], "infrared_active_frequencies_cm-1": [55, 68, 94, 133, 135, 160, 240, 249, 341, 349, 349, 384, 398, 409, 435, 531, 560, 587, 613, 636], "permittivity_that_each_adds": [0.24, 0.0, 0.0, 0.0, 0.41, 0.05, 0.19, 0.03, 0.31, 1.7, 1.37, 0.72, 0.45, 0.09, 0.59, 0.0, 0.01, 0.33, 0.02, 0.0], "other_optical_frequencies_cm-1": [], "highest_polar_longitudinal_frequency_cm-1": 659}, "structure": {"cell": {"a": 3.297, "c": 41.678}, "sites": [["Zn", "3a", 0, 0, 0], ["Zn", "3a", 0, 0, 0.1261], ["Zn", "3a", 0, 0, 0.521], ["Fe", "3a", 0, 0, 0.3964], ["In", "3a", 0, 0, 0.2605], ["O", "3a", 0, 0, 0.0633], ["O", "3a", 0, 0, 0.1734], ["O", "3a", 0, 0, 0.348], ["O", "3a", 0, 0, 0.4451], ["O", "3a", 0, 0, 0.568], ["O", "3a", 0, 0, 0.9532]], "relaxed_in": "r²SCAN+U (U = 2.5 eV on Fe)", "starting_structure": "a calculated one, made by putting other elements into a structure from the Materials Project or the Crystallography Open Database and relaxing it with the learned potential PET-OMat"}, "ground_state": {"method": "r²SCAN+U", "program": "dft", "energy_above_hull_meV_per_atom": 10, "magnetic_order": "antiferromagnetic"}, "notes_on_the_results": {"notes": ["Of the 6.52 that the ions add to the mean permittivity, 1.70 comes from the vibration at 349 cm⁻¹ (kinetic energy 83% O and 15% In), 1.37 from that at 349 cm⁻¹ (59% O and 39% Fe) and 0.72 from that at 384 cm⁻¹ (84% O and 15% Zn). The lowest vibration that adds 0.1 or more is at 55 cm⁻¹ (46% In, 22% Zn, 19% O and 13% Fe), and adds 0.24. The polar vibrations' mean frequency, weighted by what each adds and taken over inverse squares, is 208 cm⁻¹.", "The lowest optical vibration's kinetic energy is 46% In, 22% Zn, 19% O and 13% Fe, and the highest one's 94% O.", "For comparison, the crystal was relaxed again and calculated wholly in PBEsol, with a U of 3.5 eV on Fe. Its volume there is 0.3% smaller. Its gap on the k-mesh is then 1.33 eV. That gives a mean electronic permittivity of 5.39 and a static one of 12.2, with the lowest vibration at 53 cm⁻¹. That relaxation, and any run in PBEsol with phonons or Berry phases, count in this record's times, but not in its values.", "The remaining notes are on the crystal's structure and ground state.", "A non-collinear magnetic order, of which none was calculated, is likely to be lower.", "In its magnetic order, a distortion shifts atoms by up to 0.02 Å, which is averaged out in the structure that is given."]}, "run_times": {"this_property": ["r²SCAN+U finite-difference Γ-point phonons with their ground state (22 atoms, 60 k-points, spin-polarised): 8.0 min on 16 vCPUs (AMD EPYC).", "r²SCAN+U single point with Berry-phase polarisation, 45 runs (22 atoms, 90 k-points, spin-polarised): 17 to 48 s each on 16 vCPUs (AMD EPYC), summing to 20 min.", "HSE06 single point (22 atoms, 18 k-points, spin-polarised): 36 s on 16 vCPUs (AMD EPYC).", "HSE06 DFPT permittivity and Born charges with their ground state (22 atoms, 18 k-points, further k-points of its own for the field's response, spin-polarised): 6.9 min on 32 vCPUs (AMD EPYC).", "PBEsol+U single point (22 atoms, 40 k-points, spin-polarised): 28 s on 4 vCPUs (AMD EPYC).", "PBEsol+U single point (22 atoms, 140 k-points, spin-polarised): 16 s on 16 vCPUs (AMD EPYC).", "PBEsol+U relaxation (22 atoms, 40 k-points, spin-polarised, 7 steps): 19 s on 16 vCPUs (AMD EPYC).", "PBEsol+U single point with band energies, 2 runs (22 atoms, 140 k-points, spin-polarised): 21 s (bands at 25 k-points) and 50 s (bands at 102 k-points) on 16 vCPUs (AMD EPYC).", "PBEsol+U DFPT Γ-point phonons, permittivity and Born charges with their ground state (22 atoms, 96 k-points, further k-points of its own for the field's response, spin-polarised): 4.4 min on 16 vCPUs (AMD EPYC).", "Together these used 13 vCPU-hours."]}}